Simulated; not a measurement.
{"formula": "KBrO3", "space_group": "R3m", "property": "relaxed structure and formation energy", "method": {"name": "r²SCAN", "program": "dft", "known_error": "On oxides and halides in our tests, it missed measured formation enthalpies by 0.07 eV per atom and volumes by 1% on average. Its competing phases and elements may have used one too. Put on one zero, their energies agreed within 0.13 meV per atom in nine of ten, but about one magnetic run in fifty ended in another state."}, "notes": ["A learned potential took the relaxation's first steps, and DFT finished it. No distortion of lower symmetry was looked for, except any that an order of spins or orbitals brings, so the crystal may be unstable against one.", "The hull is built from a list of measured and predicted phases of these elements, in the same method. Most of those were relaxed by a learned potential and then loosely by DFT, which in a few left the potential's cell as it was.", "The formation energy is relative to bcc K, solid Br₂ and O₂ molecules.", "The gap in r²SCAN is typically 20 to 30% too narrow, by our tests."], "values": {"formation_energy_eV_per_atom": -0.667, "energy_above_hull_meV_per_atom": 145, "cohesive_energy_eV_per_atom": 2.81, "band_gap_eV": 4.2, "gap_is_direct": true, "least_direct_gap_eV": 4.2, "density_g_per_cm3": 3.28, "volume_Å3_per_atom": 16.93, "magnetic_order": "none", "dimensions_of_bonding": 3, "is_polar": true, "nearest_neighbours_Å": {"Br–O": 1.66, "K–O": 2.88}, "neighbours": {"K": "9 O (3 at 2.88 and 6 at 3.05 Å)", "Br": "3 O at 1.66 Å [BrO₃ trigonal pyramid]", "O": "1 Br at 1.66 Å and 3 K (1 at 2.88 and 2 at 3.05 Å)"}, "lowest_mixture_of_other_formulas": [{"formula": "O2", "space_group": "C2/m", "share_of_atoms": 0.6, "formation_energy_eV_per_atom": -0.028, "structure_is_from": "the Materials Project"}, {"formula": "KBr", "space_group": "Fm-3m", "share_of_atoms": 0.4, "formation_energy_eV_per_atom": -1.988, "structure_is_from": "the Materials Project"}], "energy_above_that_mixture_meV_per_atom": 145}, "measured": ["Measured at an unlisted temperature: a = 6.006 Å and c = 8.141 Å (Skrifter utgitt av det Norske Videnskaps-Akademi i Oslo 1: Matematisk- Naturvidenskapelig Klasse, page 1, 1928; COD 1010596). Cells that old were often given in kX units, and so may be 0.2% too short. The relaxed volume is 0.2% smaller. In the measured cell, the relaxed fractional coordinates put every atom within 0.12 Å of its measured place.", "The measured enthalpy of formation is −0.747 eV per atom, at 298 K, from a table of recommended values, taken here to be of the form with space group R3m (assessed by Wagman et al., NBS Technical Note 270-8, 1981). Measured enthalpies take bromine as liquid, and the calculation as solid.", "The measured bulk modulus is 18.8 ± 0.9 GPa, by high-pressure x-ray diffraction (Santamaria-Perez et al., Acta Crystallographica Section B: Structural Science, Crystal Engineering and Materials, 2015).", "The measured heat capacity is 21.04 J/(K·mol of atoms), at 298 K (quoted by the CRC Handbook of Chemistry and Physics, 2000).", "The measured standard entropy is 29.84 J/(K·mol of atoms), at 298 K (quoted by the CRC Handbook of Chemistry and Physics, 2000).", "The measured refractive index is 1.678, for light polarised in the basal plane, on a powder (Swanson et al., NBS Circular 539, 1957).", "A measured enthalpy of formation is usually for about 298 K, and from the elements in their standard states. It includes zero-point motion and the heat that the compound and its elements take up from 0 K, which a calculated formation energy leaves out.", "Measured: density 3270 kg/m³ (291 K).", "Measured: density 3.27 g/cm³ (hexagonal, 298 K).", "Measured: formation enthalpy -360.2 kJ/mol (298 K).", "Measured: formation enthalpy -86 kcal/mol (single crystal, 298 K).", "Measured: volume 16.95 Å³/atom (diffraction)."], "structure": {"cell": {"a": 5.955, "c": 8.268}, "sites": [["K", "3a", 0, 0, 0], ["Br", "3a", 0, 0, 0.4918], ["O", "9b", 0.1468, 0.8532, 0.4081]], "relaxed_in": "r²SCAN", "before_relaxation": {"source": "a measured one from the Crystallography Open Database", "space_group": "R3m", "cell": {"a": 6.006, "c": 8.141}, "sites": [["K", "3a", 0, 0, 0], ["Br", "3a", 0, 0, 0.5], ["O", "9b", 0.1517, 0.8483, 0.4283]]}}, "notes_on_the_results": {"notes": ["Another structure of this formula, one built by analogy with a form of KIO₃, in space group R3c, is level with the crystal, and has nearly the same volume.", "The relaxed crystal is itself among the listed phases, one from the Materials Project, and the Materials Project or the COD lists a sample in its space group.", "No moments survive from a start with parallel spins.", "The band gap is direct, at the zone-boundary point k = (0, 0, 1.5). Here k is in the reciprocal axes of the conventional cell."]}, "run_times": {"relaxation_and_ground_state": ["r²SCAN single point, 2 runs (5 atoms): 8 s (108 k-points, spin-polarised) and 9 s (500 k-points) on 4 vCPUs (AMD EPYC).", "r²SCAN relaxation (5 atoms, 108 k-points, 5 steps): 8 s on 4 vCPUs (AMD EPYC).", "r²SCAN single point with band energies, 2 runs (5 atoms, 108 k-points): 6 s (bands at 3 k-points) and 10 s (bands at 101 k-points) on 4 vCPUs (AMD EPYC).", "Together these used 2.7 vCPU-minutes."]}}